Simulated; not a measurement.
{"formula": "K3Ag2FeF9", "space_group": "C2/m", "property": "relaxed structure and formation energy", "method": {"name": "r²SCAN+U (U = 2.5 eV on Fe)", "program": "dft", "known_error": "On oxides and halides with a U in our tests, it missed measured formation enthalpies by 0.03 eV per atom and volumes by 1% on average. Its competing phases and elements may have used any of our builds. Put on one zero, their energies agreed within 0.13 meV per atom in nine of ten, but about one magnetic run in fifty ended in another state."}, "notes": ["A learned potential took the relaxation's first steps, and DFT finished it. No distortion of lower symmetry was looked for, except any that an order of spins or orbitals brings, so the crystal may be unstable against one.", "The hull is built from a list of measured and predicted phases of these elements, in the same method. Most of those were relaxed by a learned potential and then loosely by DFT, which in a few left the potential's cell as it was.", "The energies of the metals with a U, and of O₂, F₂ and Cl₂, each have a shift that is fitted to measured formation enthalpies.", "In our tests on fluorides of Cr and Co, the method favoured the metal's higher valence by about 0.2 eV per metal atom, which bears on the energy above the hull.", "A label such as K1 counts that element's sites, in the structure's order.", "The formation energy is relative to bcc K, fcc Ag, Fe's fitted energy and F₂'s fitted energy.", "r²SCAN+U can choose the wrong magnetic order, or give one to a crystal that really has none."], "caution": "Some of these results are doubtful; see the notes after them.", "values": {"formation_energy_eV_per_atom": -2.386, "energy_above_hull_meV_per_atom": 17, "band_gap_eV": 0.0, "states_at_fermi_level_per_eV_per_atom": 0.12, "unenhanced_sommerfeld_coefficient_mJ_per_K2_per_mol_of_atoms": 0.29, "density_g_per_cm3": 3.99, "volume_Å3_per_atom": 15.52, "magnetic_order": "ferrimagnetic", "kind_of_order_is_decided_in_this_method": true, "net_moment_μB_per_formula_unit": 4.0, "dimensions_of_bonding": 3, "is_polar": false, "nearest_neighbours_Å": {"Fe–F": 1.93, "Ag–F": 2.15, "K–F": 2.71}, "neighbours": {"K1": "10 F (4 at 2.79, 4 at 2.98 and 2 at 3.06 Å)", "K2": "10 F (6 at 2.71 to 2.80 and 4 at 3.21 to 3.29 Å) [2 more F at 3.58 Å]", "Ag": "6 F at 2.15 to 2.38 Å [AgF₆ octahedron, uneven bonds, angles 82 to 101°]", "Fe": "6 F (4 at 1.93 and 2 at 1.96 Å) [FeF₆ octahedron]", "F1 and F2": "2 Ag at 2.15 to 2.27 Å (180° apart) and 4 K at 2.73 to 3.06 Å", "F3": "1 Fe at 1.96 Å, 1 Ag at 2.25 Å (Fe–F–Ag 150°) and 3 K (1 at 2.71 and 2 at 3.21 Å)", "F4": "1 Fe at 1.93 Å, 1 Ag at 2.38 Å (Fe–F–Ag 156°) and 3 K (1 at 2.74, 1 at 2.79 and 1 at 3.29 Å)"}, "shortest_distances_of_other_pairs_Å": {"K–Ag": 3.53, "K–Fe": 3.72, "K–K": 3.93}, "lowest_mixture_of_other_formulas": [{"formula": "K2FeF5", "space_group": "C2/m", "share_of_atoms": 0.533, "formation_energy_eV_per_atom": -2.925, "structure_is_from": "the Materials Project"}, {"formula": "KAgF3", "space_group": "Pnma", "share_of_atoms": 0.333, "formation_energy_eV_per_atom": -2.063, "structure_is_from": "our own calculations"}, {"formula": "AgF", "space_group": "P6_3/mmc", "share_of_atoms": 0.133, "formation_energy_eV_per_atom": -1.169, "structure_is_from": "our own calculations"}], "energy_above_that_mixture_meV_per_atom": 17}, "structure": {"cell": {"a": 10.222, "b": 6.12, "c": 7.449, "beta": 92.01}, "sites": [["K", "2a", 0, 0, 0], ["K", "4i", 0.3298, 0, 0.287], ["Ag", "4i", 0.3355, 0, 0.8117], ["Fe", "2c", 0, 0, 0.5], ["F", "2b", 0, 0.5, 0], ["F", "4e", 0.25, 0.25, 0], ["F", "4i", 0.184, 0, 0.5842], ["F", "8j", 0.0386, 0.2214, 0.3243]], "relaxed_in": "r²SCAN+U (U = 2.5 eV on Fe)", "before_relaxation": {"source": "a calculated one from the Alexandria database", "space_group": "P-3m1", "cell": {"a": 6.182, "c": 7.562}, "sites": [["K", "1a", 0, 0, 0], ["K", "2d", "1/3", "2/3", 0.2956], ["Ag", "2d", "1/3", "2/3", 0.8187], ["Fe", "1b", 0, 0, 0.5], ["F", "3e", 0.5, 0, 0], ["F", "6i", 0.149, 0.851, 0.6498]]}}, "notes_on_the_results": {"notes": ["The states at the Fermi level are averaged over about 0.1 eV. Its bands overlap so little that this average may be what gives it most of them, so they and the Sommerfeld coefficient are only rough.", "The crystal's relaxation moved far from the starting structure.", "The crystal's relaxation began in space group P-3m1 with 15 atoms in the primitive cell, and didn't keep that symmetry.", "Through its 6 F, Ag shares corners with 3 Ag (Ag–F–Ag 180°) and 3 Fe. Through its 6 F, Fe shares corners with 6 Ag. That count leaves out K.", "The AgF in the mixture lies 20 meV per atom below a measured form, which is in space group Fm-3m (COD 9008598).", "Another structure of this formula, one from Alexandria in space group P-3m1, lies 7 meV per atom above the crystal.", "Occupations of the d shells' natural orbitals, out of 1 for each spin, with U = 2.5 eV on Fe: Fe, majority 0.99 × 5 and minority 0.22, 0.21, 0.08 × 3.", "The electrons with a U may settle in several states, and this is the lowest that a search found in this cell.", "It has no gap, as the valence and conduction bands overlap, by at least 0.13 eV.", "The crystal comes out as a metal with its U, which suits insulators: a U favours moments, and an order of charges or orbitals that would open a gap can be missed."]}, "run_times": {"relaxation_and_ground_state": ["The learned potential PET-OMat, first guess at the structure, which DFT may not use (15 atoms): 9 s on 4 vCPUs (Intel Xeon).", "r²SCAN+U single point, 12 runs (15 atoms): from 18 s (36 k-points, spin-polarised) to 63 s (144 k-points, spin-polarised, light settings) on 4 vCPUs (Intel Xeon), summing to 7.2 min.", "r²SCAN+U single point, 36 runs (spin-polarised): from 11 s (30 atoms, 72 k-points, light settings) to 2.1 min (30 atoms, 192 k-points) on 16 vCPUs, summing to 19 min.", "r²SCAN+U search for the lowest filling of the orbitals, 3 runs (15 atoms, spin-polarised, light settings): from 20 s (16 k-points) to 45 s (18 k-points) on 4 vCPUs (Intel Xeon), summing to 94 s.", "r²SCAN+U relaxation, 6 runs (spin-polarised): from 18 s (15 atoms, 180 k-points, 6 steps) to 2.5 min (30 atoms, 45 k-points, 9 steps) on 16 vCPUs, summing to 7.1 min.", "r²SCAN+U single point (15 atoms, 144 k-points, light settings): 55 s on 4 vCPUs (Intel Xeon).", "r²SCAN+U single point with band energies, 4 runs (15 atoms, 384 k-points, spin-polarised): from 23 s (bands at 44 k-points) to 51 s (bands at 268 k-points) on 16 vCPUs (Intel Xeon), summing to 2.3 min.", "Together these used 8.2 vCPU-hours."]}}